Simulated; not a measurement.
{"formula": "C4H8MgN2O8S", "space_group": "P-1", "property": "orbital make-up of the electronic states", "method": {"name": "r²SCAN+rVV10, with Löwdin's projections of the states", "program": "our DFT code", "known_error": "In our tests on 61 crystals, our DFT code and VASP agreed within 0.05 eV on a centre and 1 point on a share nine times in ten, but another choice of orbitals often changes a share by 10 to 60% of itself, and typically moves a centre by 0.1 eV, or by 0.3 for an early metal's d and 0.7 for a metal's p."}, "notes": ["Our DFT code projects the states on free atoms' orbitals, made orthogonal by Löwdin's method, and our own script averages over energy, so counts and shares are approximate.", "A shell's centre is the mean energy of the middle 80% of its filled states, over all its element's atoms, and its marks are the means around their 10% and 90% points. Its count includes its share of the bonds, so a formally empty shell has one too.", "Energies are from the valence-band top, and states are counted down to −12 eV. A shell may have gaps between its marks, so its centre is a mean and needn't be a level. Weight in a distant band can pull a mark far out, and the centre too.", "The shares of the highest filled and the lowest empty state are means over any states that are degenerate with them. Those within 0.3 eV can differ, since a flatter band nearby can outweigh that state.", "The rest of the states lies in shells that aren't named, such as most elements' outer s, or in no orbital, as between the atoms. Most metals' empty p shells aren't projected on, so their neighbours' counts and shares take in part of that weight.", "The remaining notes are on the crystal's structure and ground state.", "In a crystal of molecules, the gap in r²SCAN+rVV10 was typically 35 to 45% narrower than by G₀W₀ in our tests."], "caution": "Some of these results are doubtful; see the notes after them.", "values": {"filled_shells": {"N 2p": {"electrons_per_atom": 3.6, "centre_eV": -3.45, "lower_mark_eV": -8.7, "upper_mark_eV": -1.2}, "H 1s": {"electrons_per_atom": 0.4, "centre_eV": -6.64, "lower_mark_eV": -7.6, "upper_mark_eV": -3.8}, "C 2p": {"electrons_per_atom": 2.2, "centre_eV": -5.54, "lower_mark_eV": -10.2, "upper_mark_eV": -0.8}, "O 2p": {"electrons_per_atom": 4.9, "centre_eV": -3.14, "lower_mark_eV": -7.1, "upper_mark_eV": -0.4}, "S 3p": {"electrons_per_atom": 3.2, "centre_eV": -3.35, "lower_mark_eV": -8.0, "upper_mark_eV": -0.2}}, "shares_within_0.3_eV_of_the_valence_band_top_percent": {"O 2p": 73, "C 2p": 12, "S 3p": 11, "N 2p": 2, "the rest": 2}, "shares_within_0.3_eV_of_the_conduction_band_bottom_percent": {"N 2p": 46, "S 3p": 23, "C 2p": 20, "O 2p": 7, "the rest": 4}, "shares_of_the_highest_filled_state_percent": {"O 2p": 49, "S 3p": 27, "C 2p": 22, "N 2p": 1, "the rest": 1}, "shares_of_the_lowest_empty_state_percent": {"N 2p": 41, "S 3p": 23, "C 2p": 22, "O 2p": 9, "the rest": 4}}, "structure": {"cell": {"a": 7.834, "b": 7.904, "c": 9.151, "alpha": 104.35, "beta": 90.48, "gamma": 117.18}, "sites": [["N", "2i", -0.0034, 0.2382, 0.4971], ["N", "2i", 0.3084, 0.7491, 0.4663], ["H", "2i", 0.0126, 0.199, 0.1004], ["H", "2i", 0.1954, 0.413, 0.1492], ["H", "2i", 0.2498, 0.2644, 0.4638], ["H", "2i", 0.2478, 0.1098, 0.879], ["H", "2i", 0.38, 0.4912, 0.784], ["H", "2i", 0.3781, 0.0178, 0.9031], ["H", "2i", 0.3991, 0.6357, 0.9416], ["H", "2i", 0.4515, 0.2622, 0.4754], ["Mg", "2i", 0.3014, 0.1445, 0.1767], ["C", "2i", 0.0596, 0.7846, 0.3699], ["C", "2i", 0.0533, 0.18, 0.7407], ["C", "2i", 0.2357, 0.7769, 0.3486], ["C", "2i", 0.3361, 0.7935, 0.2084], ["O", "2i", 0.0405, 0.8996, 0.1625], ["O", "2i", 0.1337, 0.2824, 0.1693], ["O", "2i", 0.2282, 0.2292, 0.7318], ["O", "2i", 0.2685, 0.0348, 0.9419], ["O", "2i", 0.325, 0.6387, 0.1222], ["O", "2i", 0.3528, 0.2583, 0.4076], ["O", "2i", 0.4262, 0.9642, 0.1896], ["O", "2i", 0.4364, 0.6319, 0.839], ["S", "2i", 0.1639, 0.7382, 0.5962]], "relaxed_in": "r²SCAN+rVV10", "starting_structure": "a calculated one from the Materials Cloud three-dimensional crystals database, as copied in the data set Massive Atomic Diversity"}, "ground_state": {"method": "r²SCAN+rVV10", "program": "our DFT code", "energy_above_hull_meV_per_atom": 133, "magnetic_order": "none"}, "notes_on_the_results": {"notes": ["What a shell has below the lowest energy that is counted, as in the 2s bands of N, O and F, is left out, so its count can be short. That limit may run through a band here, so the marks and centres of C 2p may depend on it."]}, "run_times": {"this_property": ["Our DFT code, r²SCAN+rVV10 single point with density of states (48 atoms, 48 k-points, 504-point k-mesh for the density of states): 1.9 min on 16 vCPUs (AMD EPYC)."]}}